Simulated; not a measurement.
{"formula": "In2AsP", "space_group": "R3m", "property": "point defect", "of": {"defect": "Tm on In's site", "site": ["In", "3a", 0, 0, 0.4955]}, "method": {"name": "HSE06 supercell at one k-point, with the atoms held where r²SCAN+rVV10 left them after a search in PBEsol, and corrected for its size, with the 4f electrons of Tm held in the core, as many as Tm³⁺ has", "program": "VASP 6.6.1, with our DFT code for the band gap and the permittivities, and pydefect 0.10.1 for the correction", "known_error": "This sort of defect wasn't checked systematically, but donors' levels deeper than 0.1 eV were 0.3 eV from measured ones on average, and anion vacancies' 0.5 eV; any level at which the 4f shell of Tm gains or loses an electron is missing, and so is any charge that needs one."}, "notes": ["VASP then ran HSE06 on one of the defect's structures and on the perfect cell, with the atoms held. Those are the states that were stable in r²SCAN or might become so, and the hybrid hasn't tested any other charge. The valence-band top is the perfect cell's highest level, moved by r²SCAN's step from its k-point to the true top, and the gap of 0.8 eV is HSE06's by our DFT code.", "The 4f electrons of Tm are held in the core, so any band edge, level or trapping that they would bring is left out.", "An electron that might trap itself beside it wasn't sought. Only the nearest neighbours are listed, so longer bonds may be left out."], "caution": "Some of these results are doubtful; see the notes after them.", "values": {"host_band_gap_eV": 0.83, "stable_charges": [0], "transition_levels": []}, "structure": {"cell": {"a": 4.23, "c": 20.728}, "sites": [["In", "3a", 0, 0, 0], ["In", "3a", 0, 0, 0.4955], ["As", "3a", 0, 0, 0.6224], ["P", "3a", 0, 0, 0.1231]], "relaxed_in": "r²SCAN+rVV10", "starting_structure": "a calculated one from the Alexandria database"}, "ground_state": {"method": "r²SCAN+rVV10", "program": "our DFT code", "energy_above_hull_meV_per_atom": 6, "magnetic_order": "none"}, "notes_on_the_results": {"notes": ["Charges from +2 to −2 were calculated, in a supercell of 48 atoms whose images lie 11.2 Å apart. There, at one mean-value k-point, away from Γ, VASP relaxed 15 defect structures with PBEsol, and then, with r²SCAN+rVV10, the best at each charge that the defect held. A relaxation stops, often at its first step in the second functional, once it is predicted to gain under 4 meV more in the first or 8 meV in the second, and that gain is counted. One that runs out of steps may have up to 50 meV left. The size correction (after Kumagai and Oba) uses a static permittivity of 13.9 to 14.0 by axis. Across a direct gap of only 0.54 eV that permittivity may be too large, and so the correction too small. Of two sites it is on the one that is lowest at a charge of 0, by 0.26 eV in PBEsol. Its other charges were started only there, and on another site its levels may differ.", "The defect is neutral at every Fermi level, with no level found in the gap. No positive state was found to be stable in the gap. No negative state was found to be stable in the gap.", "Counting from the valence-band top, the study from r²SCAN+rVV10's energies, in the same gap, has no level in the gap.", "At a charge of 0, it has 3 P at 2.67 Å and 1 As at 2.72 Å, where In had 3 P at 2.57 Å and 1 As at 2.63 Å.", "Another form of this crystal is 4 meV per atom lower, so this one may be unstable to a distortion that this supercell can't hold.", "The remaining notes are on the crystal's structure and ground state.", "At its size, the gap in r²SCAN+rVV10 is typically 20 to 40% too narrow, by our tests, and can be under half the real one."]}, "run_times": {"this_property": ["Our DFT code, r²SCAN single point, 2 runs (4 atoms): 6 s (108 k-points) and 7 s (392 k-points) on 4 vCPUs (AMD EPYC).", "Our DFT code, r²SCAN single point with band energies, 5 runs (4 atoms): from 6 s (242 k-points, bands at 19 k-points) to 13 s (242 k-points, bands at 150 k-points) on 4 vCPUs (AMD EPYC), summing to 38 s.", "Our DFT code, HSE06 single point with band energies (4 atoms, 196 k-points, bands at 2 k-points): 26 s on 16 vCPUs (AMD EPYC).", "Our DFT code, r²SCAN DFPT Γ-point phonons, permittivity and Born charges with their ground state (4 atoms, 392 k-points, further k-points of its own for the field's response): 47 s on 16 vCPUs (AMD EPYC).", "pydefect, finite-size charge corrections, 14 runs: 2 to 3 s each on 4 vCPUs (AMD EPYC), summing to 36 s.", "Its runs, timed or not, include those on the perfect crystal, and the semilocal search for the defect's structures."]}}